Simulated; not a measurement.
{"formula": "NiTa2O6", "space_group": "P4_2/mnm", "property": "the paramagnet's gap, local moments and mass enhancement, from its d electrons' repulsion", "method": {"name": "DFT+DMFT, starting from the crystal as relaxed in r²SCAN+U (U = 2.4 eV on Ni)", "program": "w2dynamics 1.1.5; Quantum ESPRESSO 7.5; TRIQS 4.0.2", "settings": {"double_counting": "following", "kelvin": 600, "anion_u": true}, "run_in": "r²SCAN+DMFT at 600 K", "by_quantity": ["band gap: r²SCAN+DMFT at 600 K, paramagnetic"], "in_general": "Dynamical mean-field theory solves open d shells' density–density repulsion by quantum Monte Carlo, without magnetic order, spin–orbit coupling or correlations between atoms. It starts from DFT, with a fixed U lowering anions' p levels. U is from linear response (±0.5 eV), and J 70% of the atom's. Gaps are mostly within 1 eV of measurement (Fe₂O₃'s is nearly doubled), γ within about threefold. Some Mott insulators stay metallic. Its bands are r²SCAN's, or PBEsol's if that loop fails, lets a d count run away or loses a high spin. In our tests its gaps on r²SCAN's and PBEsol's bands differed by up to about 0.8 eV, either way. On r²SCAN's its γ was lower in 9 of 10 metals, typically by 15%, and so further below measurement in 8. On r²SCAN's bands over a third of the high-spin oxides of Mn, Fe and Co didn't settle, and so got no values. On PBEsol's, the fluoride MnF₂'s gap is 2 to 4 eV too narrow. Quantum ESPRESSO gives the bands and U. TRIQS gives the orbitals and lattice sums, and w2dynamics the Monte Carlo, which TRIQS repeats. Our own scripts run the loop, fit the self-energy, and derive gaps, masses and γ.", "caveats": ["A broad band may give none, though it holds many states. The gap is found from a self-energy that is continued from imaginary frequencies, so gaps that differ by under about 0.4 eV may differ only by noise.", "Hund's coupling, the double counting and the use of a U on anions were chosen here to suit measured gaps, masses and heat capacities, perhaps including this crystal's."]}, "values": {"paramagnet's_state_by_DMFT_(insulator_semimetal_bad_metal_damped_metal_or_Fermi_liquid)": "insulator", "paramagnet's_gap_by_DMFT_in_eV": 4.2, "magnetic_ions'_share_of_the_states_at_the_poorer_edge_of_the_gap_by_DMFT_taken_as_0_if_there_is_no_gap_or_a_wide_band_sets_it_in_%": 3, "mass_enhancement_by_DMFT": null, "electronic_heat_capacity_coefficient_γ_by_DMFT_per_formula_unit_in_mJ/(mol_K²)": null, "paramagnet's_largest_lasting_local_moment_along_one_axis_by_DMFT_in_μB": 1.9, "largest_instantaneous_local_moment_along_one_axis_by_DMFT_in_μB": 1.91}, "structure": {"cell": {"a": 4.73, "c": 9.114}, "sites": [["Ni", "2a", 0, 0, 0], ["Ta", "4e", 0, 0, 0.3314], ["O", "4f", 0.31, 0.31, 0], ["O", "8j", 0.2971, 0.2971, 0.3255]], "relaxed_in": "r²SCAN+U (U = 2.4 eV on Ni)", "starting_structure": "a measured one from the Crystallography Open Database"}, "notes_on_the_results": {"notes": ["DFT+DMFT of the paramagnet at 600 K, by w2dynamics and TRIQS on Quantum ESPRESSO's r²SCAN bands without spin (with a GGA's pseudopotentials). The p levels are lowered by a fixed U, from linear response in other compounds: 8 eV on O. The d shells have U from linear response in PBEsol and J at 70% of the free atom's: 9.1 and 0.93 eV for Ni. The 5d shells of Ta were left as bands.", "The paramagnet is an insulator, with a gap of 4.2 eV, where the bands have none. In their nearest 0.5 eV, the main bodies of states are 54% Ni d on the filled side and 3% Ni d on the empty one.", "Ni's d shell holds 8.09 electrons with its share of the bonds (8.29 in the bands), and that number fluctuates by ±0.35. Electrons in each orbital, lowest level first (x lies along a, and z at right angles to a and b): t₂g 1.99; t₂g 2.00; t₂g (dx²−y²) 2.00; eg 1.05; eg 1.06.", "Ni's moment is 1.91 μB at any instant, as a root mean square along one axis, and 1.87 μB of that lasts rather than being screened. Its d states peak at about −3.0 and +3.5 eV from the middle of the gap. Peaks that lie over 1 eV away are rough, and may merge. A broad band may give none, though it holds many states. The gap is found from a self-energy that is continued from imaginary frequencies, so gaps that differ by under about 0.4 eV may differ only by noise."]}, "run_times": {"this_calculation": ["Quantum ESPRESSO, DFPT@PBEsol linear-response Hubbard U with its ground state (18 atoms, 1 perturbed atom, coarse k- and q-meshes): 11 min on 16 vCPUs (AMD EPYC)."]}}